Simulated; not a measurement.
{"formula": "Ca2MgZn", "space_group": "P4/mmm", "property": "orbital make-up of the electronic states", "method": {"name": "r²SCAN, with Löwdin's projections of the states", "program": "our DFT code", "known_error": "In our tests on 61 crystals, our DFT code and VASP agreed within 0.05 eV on a centre and 1 point on a share nine times in ten, but another choice of orbitals often changes a share by 10 to 60% of itself, and typically moves a centre by 0.1 eV, or by 0.3 for an early metal's d and 0.7 for a metal's p."}, "notes": ["Our DFT code projects the states on free atoms' orbitals, made orthogonal by Löwdin's method, and our own script averages over energy, so counts and shares are approximate.", "A shell's centre is the mean energy of the middle 80% of its filled states, over all its element's atoms, and its marks are the means around their 10% and 90% points. Its count includes its share of the bonds, so a formally empty shell has one too.", "In our tests against measurement (in arXiv:1505.05245 and arXiv:2007.11150), r²SCAN put the d states of Zn and Cd 1.6 to 3.2 eV too high.", "Energies are from the Fermi level, and states are counted down to −17 eV. A shell may have gaps between its marks, so its centre is a mean and needn't be a level. Weight in a distant band can pull a mark far out, and the centre too.", "Densities of states are of both spins, and are converged to about 5%, except beside narrow peaks and in dips. Those at the Fermi level are averaged over about 0.1 eV, so beside a steep edge they take in its tail.", "The empty d shell of Ca is projected on for the shares, and not for the counts.", "The d shell of Ca is wide enough to take in part of the neighbours' states, so its weight at the Fermi level can be too high."], "caution": "Some of these results are doubtful; see the notes after them.", "values": {"filled_shells": {"Zn 3d": {"electrons_per_atom": 10.0, "centre_eV": -7.01, "lower_mark_eV": -7.1, "upper_mark_eV": -7.0}}, "states_at_the_fermi_level_per_eV_per_atom": 0.69, "mean_states_per_eV_per_atom_in_ranges_from_the_fermi_level": {"−1.5 to 0 eV": 0.59, "−0.3 to 0 eV": 0.77, "0 to 0.3 eV": 0.71, "0 to 1.5 eV": 0.56}, "shares_at_the_fermi_level_percent": {"Ca 3d": 53, "the rest": 47}, "states_at_the_fermi_level_per_eV_per_atom_of_its_element": {"Ca 3d": 0.73, "Zn 3d": 0.004}}, "structure": {"cell": {"a": 5.365, "c": 3.851}, "sites": [["Ca", "2e", 0, 0.5, 0.5], ["Mg", "1a", 0, 0, 0], ["Zn", "1c", 0.5, 0.5, 0]], "relaxed_in": "r²SCAN", "starting_structure": "a calculated one from the Alexandria database"}, "ground_state": {"method": "r²SCAN", "program": "our DFT code", "energy_above_hull_meV_per_atom": 62, "magnetic_order": "none"}, "notes_on_the_results": {"notes": ["Within 1.5 eV of the Fermi level the density of states, per eV and atom and averaged over about 0.1 eV, is highest (0.96) at −0.40 eV. It stays above half of that from −0.93 to +0.38 eV. Within 1.5 eV of the Fermi level it is lowest (0.28) at the lower end of that range.", "The rest of the states lies in shells that aren't named, such as most elements' outer s, or in no orbital, as between the atoms. At the Fermi level it is so large that the named shells are a poor description. Most metals' empty p shells aren't projected on, so their neighbours' counts and shares take in part of that weight.", "The remaining notes are on the crystal's structure and ground state.", "Another structure of this formula, one from Alexandria in space group Cmcm, lies 50 meV per atom below the crystal."]}, "run_times": {"this_property": ["Our DFT code, r²SCAN single point with density of states, 2 runs (4 atoms, 441 k-points, 2,448-point k-mesh for the density of states): 24 to 32 s each on 4 vCPUs (Intel Xeon).", "Of these, the runs added for the analysis of the shells (methods run: r²SCAN) used 2.1 vCPU-minutes.", "Of these, the runs added for the analysis of the Fermi level (methods run: r²SCAN) used 96 vCPU-seconds.", "A calculation may also rest on runs that weren't added for it."]}}